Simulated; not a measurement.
{"step": "CH3F* → CH3* + F*", "face": "θ-CuAl₂(001)", "about": "Part of a network of reactions for the thermal atomic layer deposition of CuAl2 on itself. The slab was cut from the crystal at rev-vdW-DF2's lattice (a = 6.044, c = 4.870 Å), and is 7.1 Å thick, with its lowest 55% of atoms held and Al outermost. In rev-vdW-DF2 it had the lowest surface energy of 29 endings of 9 low-index faces that aren't polar, each in its smallest cell, at chemical potentials midway between those of the film's equilibria with its two neighbouring solids. In rev-vdW-DF2's tests of this slab with Cl, CO and an adatom, a finer k-mesh than the energies' moved an energy of adsorption by up to 0.07 eV (5.8%), a wider cell (where the site was the same) by 0.02 eV (1.8%), and more held layers by 0.10 eV (8.0%), where the percentages are of those energies' mean size. The film is taken to be this form of the crystal, though it may grow in another, or be amorphous.", "method": "Plane-wave PAW DFT in our DFT code. rev-vdW-DF2 made the structures and vibrations, from starts that learned potentials proposed, and r²SCAN+rVV10, optB88-vdW and RPBE are single points on those structures. optB88-vdW is close kin to rev-vdW-DF2, so their agreement shows little, and RPBE has no dispersion, so it binds large fragments too weakly. A star marks what is adsorbed. Each fragment is alone in its cell on a clean face, where a film that grows is crowded and rough. Energies are electronic, with no zero-point energy unless they say so. The slab is Al64Cu24, with its lowest 48 atoms held, in a cell of 1.46 nm² by 25 Å, with a dipole correction. Its k-mesh is 3×3 for structures and 3×3 for energies, which are extrapolated from a Gaussian smearing of 0.2 eV. Each energy had a search for lower electronic states. rev-vdW-DF2's also tested for a magnet, and the other methods have spin only where it found one. Wavenumbers are with the slab held still, so by the reduced mass the stretch of a bond to one of its atoms is too low, by up to about half where that atom is much the lighter. Reactants and products are each at their lowest found, and apart, from runs that aren't among those timed here. Free molecules and solids were relaxed in rev-vdW-DF2 too, in cells and meshes of their own, and each method has one cutoff for them and the slab. Atoms count as bonded within 1.22 times the sum of their covalent radii plus 0.1 Å, and hollows of different stacking aren't told apart.", "search": "The learned potential PET-MAD began 18 scans and 40 guesses with the bonds half made, and refined the lowest, which it also tried at 24 other places. Another learned potential climbed from 32 copies of the lowest tops. DFT tried 4 of the lowest paths, and a lower one may exist. Moves between sites and conformers are taken to be faster than the step. One calculator jumped between all these structures, which is the likely cause of any warning on its trajectory's energy.", "known_errors": ["Against 15 barriers of small molecules on Ru, Rh, Ir and NiAl, derived from measurements (three are those of functionals that match molecular beams, one of them RPBE), the mean absolute error was 0.41 eV (46% of the mean size) in rev-vdW-DF2, 0.50 (55%) in r²SCAN+rVV10, 0.35 (39%) in optB88-vdW and 0.16 (18%) in RPBE. On average rev-vdW-DF2 put the 7 from the gas 0.56 eV (77%) too low, the 5 splittings on the surface 0.29 eV (31%) too low and the 3 recombinations 0.28 eV (22%) too high. In rev-vdW-DF2, 29 differences between them of over 0.2 eV (0.87 on average) were 58% off, and 86% had the right sign. So rev-vdW-DF2 missed our pass mark (0.2 eV and 25%, with differences under 50% off and 85% right in sign). RPBE met it. Trends between faces are barely tested. No measured case had a halogen, a precursor or a large ligand, or was on Mo or a silicide.", "A random 162 steps were searched again on PET-MAD alone, about three times as hard and from another seed. In rev-vdW-DF2 its top was over 0.1 eV lower (about 14% of a typical barrier) in 24, and that much higher in 11. Only 10 of the lower ones were converged saddles that lead to the products, and those were at most 0.5 eV lower.", "As a test of the program alone, VASP made r²SCAN+rVV10 single points on the same structures for 1099 steps of smaller fragments without spin. Its barriers differed from our DFT code's by a mean 0.004 eV (0.6% of their mean size), and by at most 0.03."], "outcome": "The top is a saddle that was converged on DFT's forces, with a negative curvature along its mode. DFT relaxations from its two sides gave the structures before and after it. Those could stop at 0.05 eV/Å, so either may be a shelf and no true minimum.", "top_above_the_reactants_eV": {"rev-vdW-DF2": 0.39, "r²SCAN+rVV10": 0.42, "optB88-vdW": 0.33, "RPBE": 0.39, "range": "0.09 eV, 24% of their mean size (0.09 eV without RPBE)"}, "top_above_the_free_molecule_eV": {"rev-vdW-DF2": 0.16, "r²SCAN+rVV10": 0.13, "optB88-vdW": 0.05, "RPBE": 0.49, "range": "0.44 eV, 212% of their mean size (0.11 eV without RPBE)", "signs": "agree"}, "reaction_energy_eV": {"rev-vdW-DF2": -2.43, "r²SCAN+rVV10": -2.45, "optB88-vdW": -2.56, "RPBE": -2.44, "range": "0.13 eV, 5% of their mean size (0.13 eV without RPBE)", "signs": "agree"}, "rates": {"about": "By transition-state theory, at kT/h over the highest in free energy of the top and the two sides, with no tunnelling, diffusion or count of equivalent paths. Where two fragments meet, a constant is per site, and is to be multiplied by both coverages. The adsorbate's atoms vibrate harmonically on a rigid slab, with imaginary modes and those under 50 cm⁻¹ raised to that, which understates the entropy of what is loosely bound.", "°C": [200, 300, 400], "forward": {"rev-vdW-DF2_zero_point_change_to_the_top_eV": -0.1, "rev-vdW-DF2_prefactor_over_the_top_at_300_°C_per_s": "2.7e+12", "log10_rate_constant_per_s": {"rev-vdW-DF2": [9.3, 9.9, 10.3], "r²SCAN+rVV10": [9.0, 9.7, 10.1], "optB88-vdW": [10.0, 10.5, 10.8], "RPBE": [9.3, 9.9, 10.3], "range": [1.0, 0.8, 0.7], "range_without_RPBE": [1.0, 0.8, 0.7]}}, "backward": {"rev-vdW-DF2_zero_point_change_to_the_top_eV": -0.02, "rev-vdW-DF2_prefactor_over_the_top_at_300_°C_per_s": "1.2e+13", "log10_rate_constant_per_s": {"rev-vdW-DF2": [-16.9, -11.6, -7.9], "r²SCAN+rVV10": [-17.4, -12.0, -8.3], "optB88-vdW": [-17.5, -12.2, -8.4], "RPBE": [-17.0, -11.7, -8.0], "range": [0.6, 0.6, 0.5], "range_without_RPBE": [0.6, 0.6, 0.5]}}, "from_the_gas": {"about": "Of an ideal gas that is trapped at every collision, and then either leaves or takes this step, on 15 sites a nm².", "collisions_per_site_and_s_at_10_Pa": [14000.0, 13000.0, 12000.0], "log10_chance_per_collision": {"rev-vdW-DF2": [-3.0, -2.7, -2.4], "r²SCAN+rVV10": [-2.7, -2.4, -2.1], "optB88-vdW": [-1.9, -1.7, -1.6], "RPBE": [-6.6, -5.6, -4.8], "range": [4.7, 3.9, 3.2], "range_without_RPBE": [1.1, 1.0, 0.8]}}}, "in_rev-vdW-DF2": {"apart": {"CH3F*": "F to 1 Al", "CH3*": "C to 1 Al", "F*": "F to 1 Al"}, "along_the_path": {"before": {"eV_against_the_top_on_the_structures_mesh": -0.41, "parting_C1–F5_Å": 1.43, "bonded": "F to 1 Al"}, "top": {"eV_against_the_top_on_the_structures_mesh": 0.0, "parting_C1–F5_Å": 1.87, "bonded": "F to 1 Al"}, "after": {"eV_against_the_top_on_the_structures_mesh": -2.82, "parting_C1–F5_Å": 3.29, "bonded": "C to 1 Al; F to 1 Al"}}, "at_the_top": {"bonds_to_the_slab_Å": {"F5–Al(s)": [1.81]}, "own_bonds_Å": {"C1–H2": 1.09, "C1–H3": 1.09, "C1–H4": 1.09}, "bader_charge_e": -0.52, "bader_charges_e": {"C1": 0.09, "H2": 0.07, "H3": 0.06, "H4": 0.06, "F5": -0.8}, "work_function_eV": {"clean": 4.06, "with_it": 3.83}, "moment_of_the_cell_μB": 0.46, "largest_move_of_a_slab_atom_Å": 0.32, "wavenumbers_cm-1": "336i 11i 73 82 93 136 330 684 695 1009 1368 1373 3023 3191 3204", "structure_Å": "C1 0.00 0.00 3.35; H2 0.29 0.61 4.20; H3 -1.06 -0.11 3.13; H4 0.67 -0.80 3.04; F5 0.47 1.28 2.07; Al(s) 0.53 1.42 0.27"}}, "notes": ["The top's structure and vibrations were found without spin. Its single point has spin, which lowers it by 0.04 eV in rev-vdW-DF2.", "No barrier was sought between the gas and its adsorbed state."], "doubts": ["Some of these results are doubtful; see the notes after them."], "notes_on_the_results": {"doubts": ["The top has a force of 0.57 eV/Å in the run that gave its energy."]}, "run_times": ["a search for a fragment's poses with the learned potential PET-MAD (93 atoms): 167 s on 16 vCPUs (AMD EPYC).", "a search for a step's saddles with the learned potential PET-MAD (93 atoms): 1,434 s on 16 vCPUs (AMD EPYC).", "rev-vdW-DF2 search for a saddle and its ends in our DFT code, with the learned potential PET-MAD choosing the steps, 2 runs (93 atoms): 1,059 to 1,775 s each on 16 vCPUs (AMD EPYC).", "rev-vdW-DF2 relaxation of a slab in our DFT code (88 atoms): 45 s on 16 vCPUs (AMD EPYC).", "rev-vdW-DF2 single point on a slab in our DFT code, with a search for lower electronic states, 3 runs (88 to 93 atoms): 29 to 507 s each on 16 vCPUs (AMD EPYC).", "r²SCAN+rVV10 single point on a slab in our DFT code, with a search for lower electronic states, 2 runs (88 to 93 atoms): 112 to 797 s each on 16 vCPUs (AMD EPYC).", "optB88-vdW single point on a slab in our DFT code, with a search for lower electronic states, 2 runs (88 to 93 atoms): 32 to 384 s each on 16 vCPUs (AMD EPYC).", "RPBE single point on a slab in our DFT code, with a search for lower electronic states, 2 runs (88 to 93 atoms): 34 to 206 s each on 16 vCPUs (AMD EPYC).", "searches for saddles and their ends with a learned potential, and not DFT (93 atoms): 40 s on one shared H100.", "rev-vdW-DF2 force constants of an adsorbate by finite differences in our DFT code (93 atoms): 996 s on 16 vCPUs (AMD EPYC)."]}